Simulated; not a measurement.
{"formula": "ZrO2", "space_group": "P2_1/c", "property": "point defect", "of": {"defect": "S on O's site", "site": ["O", "4e", 0.4313, 0.1674, 0.6551]}, "method": {"name": "r²SCAN supercell at one k-point, searched from several starting structures in PBEsol, corrected for its size, and set against HSE06's band edges, with the energies of the states that are stable or nearly so from a larger supercell of 144 atoms", "program": "VASP 6.6.1, with our DFT code for the band edges and the permittivity, and pydefect 0.10.1 for the correction", "known_error": "This sort of defect wasn't checked systematically, but donors' levels deeper than 0.1 eV were 0.4 eV from measured ones on average, and anion vacancies' 0.6 eV; formation energies were 0.5 eV off for Schottky and Frenkel pairs, nearly all in halides, and a like calculation of neutral oxygen vacancies was 0.8 eV off; those tests had no larger supercell."}, "notes": ["The remaining notes are on the crystal's structure and ground state.", "The gap in r²SCAN is typically 20 to 30% too narrow, by our tests."], "caution": "Some of these results are doubtful; see the notes after them.", "structure": {"cell": {"a": 5.154, "b": 5.225, "c": 5.332, "beta": 99.41}, "sites": [["Zr", "4e", 0.2239, 0.0422, 0.2903], ["O", "4e", 0.0503, 0.7427, 0.5222], ["O", "4e", 0.4313, 0.1674, 0.6551]], "relaxed_in": "r²SCAN", "starting_structure": "a measured one from the Crystallography Open Database"}, "values": {"host_band_gap_eV": 5.21, "stable_charges": [4, 2, 0, -2], "further_charges_may_be_stable": true, "transition_levels": [{"charges": "+4/+2", "above_valence_band_eV": 1.49, "below_conduction_band_eV": 3.72}, {"charges": "+2/0", "above_valence_band_eV": 2.04, "below_conduction_band_eV": 3.17}, {"charges": "0/-2", "above_valence_band_eV": 5.16, "below_conduction_band_eV": 0.05}], "formation_energy_with_fermi_level_at_valence_band_top_eV": {"+4": -4.95, "+3": -3.13, "+2": -1.98, "+1": 0.46, "0": 2.1, "-1": 7.43, "-2": 12.41}, "formation_energy_with_fermi_level_in_mid_gap_eV": 2.1, "growth_for_these_energies": {"favours_the_defect": "most", "chemical_potentials_from_elements_at_0_K_eV": {"S": -1.79, "O": -4.62}, "in_equilibrium_with": ["solid ZrOS from the Materials Project"]}, "capture_of_a_carrier": {"charge_before": 2, "captures": "electron", "zero_phonon_line_eV": 2.76, "relaxation_energy_eV": 1.98, "mean_phonon_energy_meV": 42, "huang_rhys_factor": 47.0, "classical_barrier_to_nonradiative_capture_eV": 0.08, "emission_peak_if_radiative_eV": null, "emission_width_at_300_K_eV": null}}, "ground_state": {"method": "r²SCAN", "program": "our DFT code", "energy_above_hull_meV_per_atom": 0, "magnetic_order": "none"}, "notes_on_the_results": {"notes": ["Charges from +4 to −2 were calculated, in a supercell of 72 atoms whose images lie 9.6 Å apart. There, at one mean-value k-point, away from Γ, VASP relaxed 92 defect structures with PBEsol, and then, with r²SCAN, the best at each charge that the defect held. A relaxation stops, often at its first step in the second functional, once it is predicted to gain under 4 meV more in the first or 8 meV in the second, and that gain is counted. One that runs out of steps may have up to 50 meV left. The size correction (after Kumagai and Oba) uses a static permittivity of 17 to 23 by axis. Each of two sites of O had its own search through the charges. The numbers here are for the site O2, on which the defect costs least in r²SCAN, to within 0.1 eV, in mid-gap.", "Aligned by the mean electrostatic potential, HSE06's valence-band top lies 0.70 eV below r²SCAN's, and its conduction-band bottom 0.36 eV above r²SCAN's, whose gap is 4.15 eV with the supercell's settings. Unless it is said below, a deep level stays put while those edges move, so its depth changes by that edge's shift.", "With r²SCAN, VASP also relaxed the states that are stable or nearly so in a larger supercell, of 144 atoms whose images lie 12.5 Å apart, and corrected them likewise. That changed their energies by +0.12 eV at +4, +0.03 eV at +3, +0.07 eV at +2, +0.04 eV at +1, 0.00 eV at 0, +0.06 eV at −1 and +0.05 eV at −2. The results include those changes, while the structures, the relaxation that follows a capture and any other state's energy are the first cell's. Counting from the valence-band top, the first cell alone gave (+4/+2) at 1.51 eV; (+2/0) at 2.08 eV; (0/−2) at 5.13 eV.", "The level (+4/+2) takes more than one electron at once (negative U), and there the charge +3 lies 0.34 eV higher. The level (+2/0) takes more than one electron at once (negative U), and there the charge +1 lies 0.41 eV higher. The level (0/−2) takes more than one electron at once (negative U), and there the charge −1 lies 0.18 eV higher.", "At a charge of 0, it has 3 Zr at 2.40 to 2.60 Å and 6 O at 2.69 to 2.93 Å, where O had 3 Zr at 2.05 to 2.16 Å and 5 O at 2.55 to 2.97 Å, and lies 0.8 Å off the site. At a charge of +2, it has 1 O at 1.71 Å, where O had 3 Zr at 2.05 to 2.16 Å, and lies 1.4 Å off the site. At a charge of −2, it has 4 Zr at 2.38 to 2.69 Å and 4 O at 2.59 to 2.83 Å, where O had 3 Zr at 2.05 to 2.16 Å and 2 O at 2.85 to 2.96 Å, and lies 1.1 Å off the site. At a charge of +4, it has 2 O at 1.59 Å, where O had 3 Zr at 2.05 to 2.16 Å, and lies 1.0 Å off the site, and one O atom has moved 0.9 Å towards the defect's site.", "At a charge of +2 the defect can capture an electron from the conduction-band bottom, which frees 2.76 eV. The atoms then move, by 4.0 amu^½ Å in mass-weighted distance, and give 1.98 eV to phonons, so the emission peaks at 0.78 eV. Of that relaxation, 0.31 eV is the correction for the cell's size, mostly for the ions' polarisation beyond it. The motion and its forces are only those within the cell. By the forces that set off that motion, the phonons' mean energy is 42 meV, and so the Huang–Rhys factor is 47. That makes the band 0.68 eV wide at half its height in the cold, and 0.83 eV at 300 K. The two states' parabolas cross 0.08 eV up, which is the classical barrier to capture without light. Any error in HSE06's gap passes into these energies. This capture is at the level (+2/+1), 2.45 eV above the valence-band top and 2.76 eV below the conduction-band bottom. That isn't among the levels above, since the state at a charge of +1 misses being stable by 0.41 eV where it comes nearest. In that state, with one unpaired electron and 73% of the atoms' spin on one S and one O, it has 7 O at 2.43 to 2.95 Å and 4 Zr at 2.45 to 2.94 Å, where O had 3 Zr at 2.05 to 2.16 Å and 3 O at 2.55 to 2.97 Å, and lies 1.0 Å off the site. Stiff modes rule the phonons' mean energy, so the Huang–Rhys factor is a lower bound. By these energies so much of what the capture frees goes to phonons that it would hardly give light, so its peak and width are only for information. In our tests in GaN, this method's emission peaks were 0.15 to 0.9 eV too low.", "That near the conduction-band bottom, and at so high a charge, (0/−2) may not lie in the gap at all, given the error of the correction for the cell's size.", "The levels on the other site are only for information, and are from r²SCAN's energies in the first supercell, counted from HSE06's valence-band top. On O1 it costs 0.47 eV more in mid-gap, and has (+4/0) at 1.96 eV.", "O₂ is taken as no richer than at 1000 K and 1 bar, and all else is at 0 K. With the Fermi level less than 1.24 eV above the valence-band top its energy is below zero, so it would form until it had pushed the Fermi level back.", "The size correction reaches 2.1 eV in the first supercell, so the energy at a charge of +4 is less sure. The level (0/−2) lies inside r²SCAN's own conduction band, and would leave the gap if it moved with that edge to HSE06's. No charge more positive than +4 was calculated, though it may reach one, so a level may be missing, and the formation energy too high. An electron that might trap itself beside it wasn't sought. Only the nearest neighbours are listed, so longer bonds may be left out. An element's sites are numbered in the order in which the structure lists them. HSE06 often makes so wide a gap too narrow, by a few tenths of an eV or, in the widest, by over 2 eV, so levels may lie further from one edge or both than is given, and one just inside the true gap may be missed. The edges' error also passes into the formation energies of charged states, and of those with a shallow or localised carrier."]}, "run_times": {"this_property": ["Our DFT code, r²SCAN single point (12 atoms, 72 k-points): 8 s on 4 vCPUs (AMD EPYC).", "Our DFT code, HSE06 single point with band energies (12 atoms, 40 k-points, bands at 5 k-points): 29 s on 16 vCPUs (AMD EPYC).", "Our DFT code, r²SCAN single point with band energies (12 atoms, 126 k-points, bands at 4 k-points): 7 s on 4 vCPUs (AMD EPYC).", "Our DFT code, r²SCAN DFPT Γ-point phonons, permittivity and Born charges with their ground state (12 atoms, 72 k-points, further k-points of its own for the field's response): 28 s on 16 vCPUs (Intel Xeon).", "pydefect, finite-size charge corrections, 107 runs: 2 to 4 s each on 4 vCPUs, summing to 4.0 min.", "Its runs, timed or not, include those on the perfect crystal, and any on an element, but not those behind its hull of competing phases."]}}